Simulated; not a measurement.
{"film": "porous organosilicate glass (SiCOH) with two methyl groups to three Si", "gas": "Ar", "method": "Plane-wave PAW DFT in VASP 6.6.1, at Γ, in fixed periodic cells with one neutral molecule or atom of the gas. The learned potential PET-MAD-S 1.6, with D3, proposed the sites and paths, and chose the optimiser's steps. Any structure here was then relaxed on r²SCAN+rVV10's own forces, with a cutoff of 400 eV and VASP's standard PAW datasets for most non-metals. Those settings also gave the vibrations, and leave multiple bonds such as N₂'s about 1% too long. Energies are single points at those structures, with more accurate datasets and a cutoff of 600 eV, in r²SCAN+rVV10, rev-vdW-DF2, PBE0-D3(BJ) and r²SCAN. The last lacks long-range dispersion, and any of them may prefer another site or path than the first's. Spin is assumed to be absent. Energies have no zero-point or thermal term, unless they say so.", "cells": "The film is modelled by 5 periodic cells, with no surface, which were chosen from 12 for a low energy and a wide gap. Each was built from chosen groups, with no dangling bond, by Wooten, Winer and Weaire's bond switching on our own rough springs, at a chosen 1.12 g/cm³ and around a pore about 1 nm wide, so its chemistry is assumed, and a deposited film has more defects. The learned potential PET-MAD-S 1.6 then relaxed each, with or without a brief anneal, and kept whichever of 50 or more local disturbances lowered it, and r²SCAN+rVV10 relaxed it to zero stress. This case tried 5 of them, with their atoms relaxed again in VASP.", "check_against_measurements": "This case has no verdict of its own. r²SCAN+rVV10's medians, with zero-point energy, were compared with measurements by marks that were set beforehand. For He, Ne, H₂, O₂, Ar and N₂ in plain, melt-quenched amorphous SiO₂ they're 0.07 eV from silica glass's heats of solution on average, and five bind too strongly. That passes the mark of 0.1 eV, but is 64% of their mean size, so it shows little more than that they're small. SiO₂ of ordinary density that was built by bond switching does the same.", "known_errors": "These are in r²SCAN+rVV10, with percentages of the values' mean size. A case's cells scatter by 0.12 eV (33%) on average, as a standard deviation, so a median of five is itself rough. In cells of 22 films, nearly all of light elements, eight k-points, relaxing at the final settings, or single points in a second code (our DFT code) each moved the value by at most 0.006 eV (under 2%) on average, as did eight copies of the cell with one molecule, in the learned potential. A harder search from another seed found a site more than 0.05 eV lower in 1 of 30 cells, by 0.38 eV (57% of that one).", "film_alone": {"atoms_in_a_cell": {"Si": 27, "C": 18, "O": 45, "H": 54}, "density_g_per_cm3": 1.32, "median_gap_at_Γ_eV": {"r²SCAN+rVV10": 6.24, "rev-vdW-DF2": 5.26, "PBE0-D3(BJ)": 7.77, "r²SCAN": 6.38}}, "definitions": "A cell's energy of solution is that of moving one molecule or atom from the vacuum to the lowest site found in that cell, and is negative where it binds. The gas has to stay whole, with no new covalent bond, though it may bind to a metal's ion, and H₂O, NH₃, HF and H₂ to any cation. The potential relaxed it from dozens of starts in each cell, and r²SCAN+rVV10 from the lowest few of those. A real film also has rare sites that cells so small lack, which could hold the first of a gas more tightly. The gas's vibrations are harmonic, with the film held. One whose force constant is negative or under 0.05 eV/Å² is listed as soft, and is raised to that wherever it's used. The film's strain energy is that of its atoms as they stand, with the gas taken away, minus the relaxed film's. Two of the film's atoms count as bonded up to 0.33 Å beyond their covalent radii's sum, but not a metal to a metal, Si or Ge, nor two cations that only share an edge. A bond is listed as broken or made only if their distance also changes by more than 0.5 Å.", "cells_with_a_value": 5, "median_energy_of_solution_eV": {"r²SCAN+rVV10": -0.19, "rev-vdW-DF2": -0.19, "PBE0-D3(BJ)": -0.18, "r²SCAN": -0.06}, "methods_with_dispersion_agree": {"on_the_sign": true, "spread_eV": 0.01, "as_a_percent_of_r²SCAN+rVV10's": 5}, "r²SCAN+rVV10's_median_with_the_gas's_zero-point_energy_eV": -0.18, "by_cell": {"cell 1": {"energy_above_the_free_gas_eV": {"r²SCAN+rVV10": -0.19, "rev-vdW-DF2": -0.19, "PBE0-D3(BJ)": -0.18, "r²SCAN": -0.05}, "r²SCAN+rVV10": {"zero-point_energy_above_the_free_gas's_eV": 0.01, "gas's_wavenumbers_per_cm": [20, 30, 50], "nearest_contacts_Å": "Ar···H 2.98, Ar···H 3.08, Ar···H 3.12, Ar···H 3.27, Ar···O 3.37, Ar···O 3.49", "gas's_Bader_charge": 0.0, "from_its_centre_to_the_untouched_film's_nearest_atom_Å": 2.83, "film's_largest_move_Å": "H 0.30", "film's_strain_energy_eV": 0.01, "film's_bonds_changed": "none", "film's_atoms_within_4_Å_of_that_centre": "H -0.27 2.80 -0.98; H -0.46 -0.91 2.91; H -1.39 0.70 -2.70; H -0.71 -2.90 -1.35; O 2.30 -2.36 -0.69; O 3.43 -0.37 0.53; O 2.40 1.27 2.26; H -1.83 3.04 -0.16; C -1.20 3.38 -0.99; O 3.13 2.19 -0.07; Si 3.53 1.13 1.10; C -0.10 -3.80 -1.23; C -0.91 -0.57 3.85"}}, "cell 2": {"energy_above_the_free_gas_eV": {"r²SCAN+rVV10": -0.2, "rev-vdW-DF2": -0.2, "PBE0-D3(BJ)": -0.2, "r²SCAN": -0.07}, "r²SCAN+rVV10": {"zero-point_energy_above_the_free_gas's_eV": 0.01, "gas's_wavenumbers_per_cm": ["soft", 40, 40], "nearest_contacts_Å": "Ar···H 3.00, Ar···H 3.14, Ar···H 3.22, Ar···H 3.29, Ar···H 3.52, Ar···H 3.53", "gas's_Bader_charge": 0.0, "from_its_centre_to_the_untouched_film's_nearest_atom_Å": 2.91, "film's_largest_move_Å": "H 0.12", "film's_strain_energy_eV": 0.0, "film's_bonds_changed": "none", "film's_atoms_within_4_Å_of_that_centre": "H 2.01 1.64 -1.52; H -1.62 2.41 1.20; H -0.20 -2.71 -1.72; H -2.10 -0.52 -2.48; H 0.85 3.42 -0.17; H -2.66 -0.55 2.25; O 1.13 2.17 2.55; O 3.08 1.58 0.89; O 2.57 -1.39 -2.11; H -3.10 2.30 0.23; H -1.99 -2.16 2.54; C 2.80 1.48 -2.25; O 0.77 -0.64 -3.85; C -2.57 2.90 0.97"}}, "cell 3": {"energy_above_the_free_gas_eV": {"r²SCAN+rVV10": -0.17, "rev-vdW-DF2": -0.16, "PBE0-D3(BJ)": -0.16, "r²SCAN": -0.04}, "r²SCAN+rVV10": {"zero-point_energy_above_the_free_gas's_eV": 0.01, "gas's_wavenumbers_per_cm": ["soft", 40, 60], "nearest_contacts_Å": "Ar···H 2.89, Ar···H 3.13, Ar···H 3.18, Ar···H 3.23, Ar···O 3.32, Ar···O 3.34", "gas's_Bader_charge": 0.0, "from_its_centre_to_the_untouched_film's_nearest_atom_Å": 2.85, "film's_largest_move_Å": "H 0.19", "film's_strain_energy_eV": 0.01, "film's_bonds_changed": "none", "film's_atoms_within_4_Å_of_that_centre": "H 2.32 -1.42 -0.98; H 0.04 1.84 -2.52; H 1.27 -1.91 2.20; H 0.30 -2.32 -2.23; O -2.40 2.21 -0.61; O -2.89 -1.15 1.22; H -1.47 -2.33 -2.09; H 2.86 -1.25 1.78; O -2.82 1.44 1.87; C -0.58 -2.97 -2.16; H -0.50 -3.52 -1.22; C 2.24 -1.60 2.61; O -3.50 -1.00 -1.34; C -0.62 2.68 -2.78; H 2.07 -0.75 3.28; C 3.32 -1.84 -1.11"}}, "cell 4": {"energy_above_the_free_gas_eV": {"r²SCAN+rVV10": -0.18, "rev-vdW-DF2": -0.18, "PBE0-D3(BJ)": -0.17, "r²SCAN": -0.06}, "r²SCAN+rVV10": {"zero-point_energy_above_the_free_gas's_eV": 0.01, "gas's_wavenumbers_per_cm": ["soft", 30, 50], "nearest_contacts_Å": "Ar···H 2.99, Ar···H 3.21, Ar···H 3.22, Ar···H 3.39, Ar···H 3.39, Ar···H 3.42", "gas's_Bader_charge": 0.0, "from_its_centre_to_the_untouched_film's_nearest_atom_Å": 2.95, "film's_largest_move_Å": "H 0.05", "film's_strain_energy_eV": 0.0, "film's_bonds_changed": "none", "film's_atoms_within_4_Å_of_that_centre": "H 1.85 -1.75 1.56; H -3.09 0.88 -0.12; H 2.28 -0.11 -2.28; H 0.84 -0.46 -3.25; H 1.97 1.32 2.42; H 2.62 2.13 -0.57; O -0.97 -1.97 2.73; H 1.24 3.23 -0.74; H 3.19 -1.55 -0.25; O -0.54 -3.49 0.62; H -3.45 -0.50 -1.17; C 1.93 -0.50 -3.24; C 1.72 -2.67 2.13; Si -0.04 -3.18 2.13; C -3.88 0.19 -0.44"}}, "cell 5": {"energy_above_the_free_gas_eV": {"r²SCAN+rVV10": -0.2, "rev-vdW-DF2": -0.2, "PBE0-D3(BJ)": -0.19, "r²SCAN": -0.06}, "r²SCAN+rVV10": {"zero-point_energy_above_the_free_gas's_eV": 0.01, "gas's_wavenumbers_per_cm": ["soft", 30, 40], "nearest_contacts_Å": "Ar···H 3.01, Ar···H 3.16, Ar···H 3.27, Ar···H 3.37, Ar···H 3.39, Ar···H 3.47", "gas's_Bader_charge": 0.0, "from_its_centre_to_the_untouched_film's_nearest_atom_Å": 2.88, "film's_largest_move_Å": "H 0.17", "film's_strain_energy_eV": 0.0, "film's_bonds_changed": "none", "film's_atoms_within_4_Å_of_that_centre": "H -1.59 0.76 -2.44; H 2.74 0.77 1.36; H -1.66 2.81 -0.30; H -0.06 -1.69 2.92; H 2.54 -0.81 2.09; H 1.05 2.25 -2.42; O 1.44 -3.28 -0.18; O -1.08 -3.41 0.62; O -0.55 -3.20 -1.94; C 3.12 0.11 2.14; Si -0.04 -3.83 -0.54; C -1.67 1.45 -3.29"}}}, "run_times": ["r²SCAN+rVV10 relaxation and vibrations of the free gas, in VASP (1 atoms): 98 s on 16 vCPUs (Intel Xeon).", "single points in r²SCAN+rVV10, then rev-vdW-DF2, then r²SCAN, then PBE0-D3(BJ), in VASP, 16 runs (1 to 145 atoms): 177 to 2,800 s each on 16 vCPUs (AMD EPYC, Intel Xeon).", "r²SCAN+rVV10 relaxation of the film alone, in VASP, 5 runs (144 atoms): 348 to 709 s each on 16 vCPUs (AMD EPYC, Intel Xeon).", "the search for sites and paths with the learned potential PET-MAD-S 1.6, 5 runs (145 atoms): 1,214 to 2,214 s each on 16 vCPUs (AMD EPYC, Intel Xeon).", "r²SCAN+rVV10 relaxation of the gas at a site, in VASP, 20 runs (145 atoms): 206 to 862 s each on 16 vCPUs (AMD EPYC, Intel Xeon).", "r²SCAN+rVV10 search for the saddle at a top, in VASP, 62 runs (145 atoms): 459 to 4,369 s each on 16 vCPUs (AMD EPYC, Intel Xeon).", "r²SCAN+rVV10 relaxations from both sides of the highest top, in VASP, 5 runs (145 atoms): 1,048 to 1,415 s each on 16 vCPUs (AMD EPYC).", "single points in r²SCAN+rVV10, in VASP, 10 runs (144 atoms): 328 to 697 s each on 16 vCPUs (AMD EPYC, Intel Xeon).", "r²SCAN+rVV10 vibrations of the gas in the held film, in VASP, 10 runs (145 atoms): 505 to 944 s each on 16 vCPUs (AMD EPYC, Intel Xeon)."]}